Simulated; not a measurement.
{"formula": "BaY(BO3)2", "space_group": "C2/c", "property": "Bader charges", "method": {"name": "r²SCAN, with Bader's analysis of the density", "program": "our DFT code", "known_error": "In our tests on over 100 crystals, our DFT code's and VASP's mean charges of an element differed by 0.01 e in the median, and by about 0.3 e at most, in perchlorates, where our DFT code's match a calculation with all the electrons."}, "notes": ["Sites are numbered by element in the order of the structure's list, and are given only where an element's atoms differ by 0.05 e or more.", "A Bader charge is not an oxidation state: in a salt it's usually smaller, and in an alloy it also counts how the atoms share the space.", "Our own script averages the atoms' charges, and gives any maximum of the density on a bond between two like atoms of a non-metal or metalloid to those atoms.", "Electrons between the atoms, as in an electride, count as an atom's unless the density has a maximum there.", "The remaining notes are on the crystal's structure and ground state.", "r²SCAN can give a metal moments that are too large, or that the real one lacks, and can choose the wrong order."], "caution": "The crystal's structure or ground state is in some doubt; see the notes after the results.", "structure": {"cell": {"a": 8.376, "b": 9.908, "c": 6.867, "beta": 110.09}, "sites": [["Ba", "4e", 0, 0.1378, 0.25], ["Y", "4e", 0, 0.5888, 0.25], ["B", "8f", 0.2397, 0.3765, 0.2538], ["O", "8f", 0.0835, 0.3839, 0.0989], ["O", "8f", 0.1722, 0.2415, 0.708], ["O", "8f", 0.2101, 0.0134, 0.6209]], "relaxed_in": "r²SCAN", "starting_structure": "a calculated one from the Alexandria database"}, "values": {"mean_charges_e": {"Ba": 1.66, "Y": 2.34, "B": 2.41, "O": -1.47}, "charges_of_unlike_sites_e": {"O1": -1.48, "O2": -1.43, "O3": -1.49}, "mean_basin_volumes_Å3": {"Ba": 23.8, "Y": 12.2, "B": 1.6, "O": 15.8}}, "ground_state": {"method": "r²SCAN", "program": "our DFT code", "energy_above_hull_meV_per_atom": 103, "magnetic_order": "ferromagnetic", "kind_of_order_is_decided_in_this_method": false}, "notes_on_the_results": {"notes": ["The remaining notes are on the crystal's structure and ground state.", "The magnetic order is undecided, since a rougher run with opposed spins, which are slight within the atomic spheres, ended near or below parallel spins and wasn't followed up.", "The crystal's carriers and moments are those of holes in its anions' p bands. A functional without exact exchange spreads such holes too far, and so can a hybrid on the same symmetric structure. A real crystal would probably trap them, on single anions or in bonds between two, and not be a magnetic metal."]}, "run_times": {"this_property": ["Our DFT code, r²SCAN single point with Bader charges (20 atoms, 360 k-points, spin-polarised): 68 s on 16 vCPUs (AMD EPYC)."]}}